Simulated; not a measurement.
{"formula": "ScVO2(SeO3)2", "space_group": "P2_1/c", "property": "electric field gradients and quadrupole couplings", "method": {"name": "r²SCAN", "program": "dft", "known_error": "In our tests on 74 crystals, 83 quadrupole couplings of various elements lay typically 10% from the measured ones, and within 25% four times in five, though small ones can be far off."}, "notes": ["The gradients are for atoms at rest. Vzz is the tensor's principal value of largest size. A coupling is the size of eQVzz/h, for the isotope's tabulated quadrupole moment Q (Stone, IAEA, INDC(NDS)-0833, 2021). A site's number counts its element's sites in the structure's order.", "The remaining notes are on the crystal's structure and ground state.", "In our tests on thirteen oxides of pentavalent V, the gap in r²SCAN was from 13% narrower than the measured one to 30% wider, and more often wider."], "structure": {"cell": {"a": 9.005, "b": 5.138, "c": 15.037, "beta": 110.46}, "sites": [["Sc", "4e", 0.1927, 0.1954, 0.1105], ["V", "4e", 0.3715, 0.6472, 0.0162], ["Se", "4e", 0.06, 0.1942, 0.3697], ["Se", "4e", 0.3939, 0.7092, 0.8045], ["O", "4e", 0.0023, 0.5219, 0.5997], ["O", "4e", 0.1072, 0.5123, 0.1645], ["O", "4e", 0.1593, 0.0801, 0.4841], ["O", "4e", 0.2959, 0.7268, 0.8839], ["O", "4e", 0.3001, 0.6107, 0.5609], ["O", "4e", 0.3193, 0.0662, 0.2475], ["O", "4e", 0.4167, 0.0972, 0.6266], ["O", "4e", 0.4403, 0.2122, 0.4597]], "relaxed_in": "r²SCAN", "starting_structure": "a measured one from the Crystallography Open Database"}, "values": {"sites": {"Sc": {"Vzz_1e21_V_per_m2": 3.01, "asymmetry": 0.31, "isotope": "45Sc", "quadrupole_coupling_size_MHz": 16.0, "highest_NQR_line_MHz": 3.4}, "V": {"Vzz_1e21_V_per_m2": -6.51, "asymmetry": 0.76, "Vzz_axis": "at 26° to its shortest bond (to O)", "isotope": "51V", "quadrupole_coupling_size_MHz": 8.18, "highest_NQR_line_MHz": 1.64}, "Se1": {"Vzz_1e21_V_per_m2": -37.0, "asymmetry": 0.1}, "Se2": {"Vzz_1e21_V_per_m2": -36.3, "asymmetry": 0.32}, "O1": {"Vzz_1e21_V_per_m2": 13.6, "asymmetry": 0.15, "isotope": "17O", "quadrupole_coupling_size_MHz": 8.45, "highest_NQR_line_MHz": 2.52}, "O2": {"Vzz_1e21_V_per_m2": 13.5, "asymmetry": 0.25, "isotope": "17O", "quadrupole_coupling_size_MHz": 8.38, "highest_NQR_line_MHz": 2.48}, "O3": {"Vzz_1e21_V_per_m2": 13.2, "asymmetry": 0.33, "isotope": "17O", "quadrupole_coupling_size_MHz": 8.2, "highest_NQR_line_MHz": 2.41}, "O4": {"Vzz_1e21_V_per_m2": 13.9, "asymmetry": 0.37, "isotope": "17O", "quadrupole_coupling_size_MHz": 8.62, "highest_NQR_line_MHz": 2.52}, "O5": {"Vzz_1e21_V_per_m2": -3.2, "asymmetry": 0.7, "isotope": "17O", "quadrupole_coupling_size_MHz": 1.98, "highest_NQR_line_MHz": 0.55}, "O6": {"Vzz_1e21_V_per_m2": 14.0, "asymmetry": 0.05, "isotope": "17O", "quadrupole_coupling_size_MHz": 8.64, "highest_NQR_line_MHz": 2.59}, "O7": {"Vzz_1e21_V_per_m2": 13.3, "asymmetry": 0.46, "isotope": "17O", "quadrupole_coupling_size_MHz": 8.26, "highest_NQR_line_MHz": 2.39}, "O8": {"Vzz_1e21_V_per_m2": 3.77, "asymmetry": 0.16, "isotope": "17O", "quadrupole_coupling_size_MHz": 2.33, "highest_NQR_line_MHz": 0.696}}}, "ground_state": {"method": "r²SCAN", "program": "dft", "energy_above_hull_meV_per_atom": 0, "magnetic_order": "none"}, "notes_on_the_results": {"notes": ["By Löwdin's projections, V's d orbitals hold 3.23 electrons, and dxy + dx²−y² − (dxz + dyz)/2 − dz² is −0.20, with z along the axis of Vzz. These counts move charge from anions to cations, so they compare only between sites with like neighbours, and to about 0.03 electron. A positive imbalance makes Vzz more positive, but uneven p orbitals, which aren't counted, often outweigh it.", "The remaining notes are on the crystal's structure and ground state.", "Another structure of this formula, a measured one (COD 4336279) in space group P2_1/c too but with its atoms arranged differently, lies 7 meV per atom above the crystal."]}, "run_times": {"this_property": ["r²SCAN single point with electric field gradients (48 atoms, 60 k-points): 21 s on 16 vCPUs (AMD EPYC).", "r²SCAN single point (48 atoms, 60 k-points): 55 s on 16 vCPUs (AMD EPYC).", "Together these used 20 vCPU-minutes."]}}